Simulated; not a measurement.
{"formula": "C10H18O4Pb", "space_group": "P-1", "property": "orbital make-up of the electronic states", "method": {"name": "r²SCAN+rVV10, with Löwdin's projections of the states", "program": "our DFT code", "known_error": "In our tests on 61 crystals, our DFT code and VASP agreed within 0.05 eV on a centre and 1 point on a share nine times in ten, but another choice of orbitals often changes a share by 10 to 60% of itself, and typically moves a centre by 0.1 eV, or by 0.3 for an early metal's d and 0.7 for a metal's p."}, "notes": ["Our DFT code projects the states on free atoms' orbitals, made orthogonal by Löwdin's method, and our own script averages over energy, so counts and shares are approximate.", "A shell's centre is the mean energy of the middle 80% of its filled states, over all its element's atoms, and its marks are the means around their 10% and 90% points. Its count includes its share of the bonds, so a formally empty shell has one too.", "What a shell has below the lowest energy that is counted, as in the 2s bands of N, O and F, is left out, so its count can be short.", "Energies are from the valence-band top, and states are counted down to −12 eV, or −17 for Pb 6s. A shell may have gaps between its marks, so its centre is a mean and needn't be a level. Weight in a distant band can pull a mark far out, and the centre too.", "The shares of the highest filled and the lowest empty state are means over any states that are degenerate with them. Those within 0.3 eV can differ, since a flatter band nearby can outweigh that state.", "The rest of the states lies in shells that aren't named, such as most elements' outer s, or in no orbital, as between the atoms.", "These states are calculated without spin–orbit coupling, which would split Pb 6p.", "The remaining notes are on the crystal's structure and ground state.", "The gap in r²SCAN+rVV10 is typically 20 to 30% too narrow, by our tests.", "With spin–orbit coupling a gap in r²SCAN+rVV10 is usually too narrow, so it needn't be nearer the real one than the gap without."], "values": {"filled_shells": {"Pb 6s": {"electrons_per_atom": 1.9, "centre_eV": -4.95, "lower_mark_eV": -8.4, "upper_mark_eV": -0.3}, "Pb 6p": {"electrons_per_atom": 0.9, "centre_eV": -3.21, "lower_mark_eV": -7.5, "upper_mark_eV": -0.5}, "H 1s": {"electrons_per_atom": 0.7, "centre_eV": -4.61, "lower_mark_eV": -9.9, "upper_mark_eV": -2.1}, "C 2p": {"electrons_per_atom": 2.9, "centre_eV": -4.4, "lower_mark_eV": -7.9, "upper_mark_eV": -2.2}, "O 2p": {"electrons_per_atom": 4.7, "centre_eV": -3.05, "lower_mark_eV": -7.0, "upper_mark_eV": -0.6}}, "shares_within_0.3_eV_of_the_valence_band_top_percent": {"O 2p": 67, "Pb 6s": 15, "C 2p": 10, "Pb 6p": 5, "H 1s": 1, "the rest": 3}, "shares_within_0.3_eV_of_the_conduction_band_bottom_percent": {"Pb 6p": 36, "C 2p": 31, "O 2p": 21, "H 1s": 2, "Pb 6s": 1, "the rest": 9}, "shares_of_the_highest_filled_state_percent": {"O 2p": 64, "Pb 6s": 17, "C 2p": 9, "Pb 6p": 5, "H 1s": 1, "the rest": 3}, "shares_of_the_lowest_empty_state_percent": {"Pb 6p": 41, "C 2p": 27, "O 2p": 19, "Pb 6s": 2, "H 1s": 1, "the rest": 10}}, "structure": {"cell": {"a": 4.59, "b": 7.12, "c": 17.781, "alpha": 91.51, "beta": 95.51, "gamma": 90.38}, "sites": [["Pb", "2i", 0.2229, 0.2568, 0.0411], ["H", "2i", 0.0365, 0.7001, 0.4895], ["H", "2i", 0.0747, 0.1305, 0.3128], ["H", "2i", 0.1436, 0.13, 0.458], ["H", "2i", 0.1422, 0.8556, 0.2275], ["H", "2i", 0.2017, 0.3621, 0.3155], ["H", "2i", 0.2127, 0.5406, 0.6092], ["H", "2i", 0.1772, 0.863, 0.3721], ["H", "2i", 0.2631, 0.3662, 0.4616], ["H", "2i", 0.2683, 0.5365, 0.7553], ["H", "2i", 0.2633, 0.6212, 0.2295], ["H", "2i", 0.2662, 0.2658, 0.6966], ["H", "2i", 0.3354, 0.7743, 0.6114], ["H", "2i", 0.3214, 0.6346, 0.3769], ["H", "2i", 0.3278, 0.3011, 0.8445], ["H", "2i", 0.4102, 0.7617, 0.7552], ["H", "2i", 0.3996, 0.0363, 0.6993], ["H", "2i", 0.4185, 0.0584, 0.8413], ["H", "2i", 0.4818, 0.1757, 0.5761], ["C", "2i", 0.0024, 0.2766, 0.3155], ["C", "2i", 0.0687, 0.2755, 0.4587], ["C", "2i", 0.0786, 0.7268, 0.8281], ["C", "2i", 0.1381, 0.6866, 0.6114], ["C", "2i", 0.2034, 0.6842, 0.7544], ["C", "2i", 0.2829, 0.7668, 0.0883], ["C", "2i", 0.3378, 0.7678, 0.2295], ["C", "2i", 0.3797, 0.7829, 0.3727], ["C", "2i", 0.4679, 0.1838, 0.6982], ["C", "2i", 0.4925, 0.7989, 0.1582], ["O", "2i", 0.1741, 0.6056, 0.0742], ["O", "2i", 0.1779, 0.2098, 0.1728], ["O", "2i", 0.215, 0.9027, 0.0452], ["O", "2i", 0.2282, 0.6958, 0.8904]], "relaxed_in": "r²SCAN+rVV10", "starting_structure": "a measured one from the Crystallography Open Database"}, "ground_state": {"method": "r²SCAN+rVV10", "program": "our DFT code", "energy_above_hull_meV_per_atom": 60, "magnetic_order": "none"}, "notes_on_the_results": {"notes": ["The remaining notes are on the crystal's structure and ground state.", "Its volume ends 5% smaller than in the measured structure from which it began. The calculation leaves out thermal and zero-point expansion."]}, "run_times": {"this_property": ["Our DFT code, r²SCAN+rVV10 single point with density of states (66 atoms, 72 k-points, 384-point k-mesh for the density of states): 2.4 min on 16 vCPUs (AMD EPYC)."]}}